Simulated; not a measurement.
{"formula": "C8H16BaN4O9S2", "space_group": "P-1", "property": "refractive index and optical absorption", "method": {"name": "r²SCAN+rVV10 by independent particles, moved to HSE06's gap, without excitons, local fields, phonons or spin–orbit coupling", "program": "dft", "known_error": "In our tests on 54 crystals with direct gaps over 1.2 eV, it missed the refractive index measured below the gap by 3% on average, while Abbe numbers were about a quarter too high, and absorption near the edge was often only half the measured."}, "notes": ["Local fields would lower the index and the absorption most for light polarised perpendicular to its layers. In our tests on four layered semiconductors, that index less the one within the layers was 0.2 to 0.6 too high, so a large birefringence may be half the real one, and a small one many times too small or of the wrong sign.", "The onsets share the error of HSE06's gap. In our tests on 150 semiconductors to which it gave 1 to 4 eV, HSE06 missed the measured gap by 0.3 eV on average, and was up to about 1 eV too narrow in ionic ones.", "The remaining notes are on the crystal's structure and ground state.", "The gap in r²SCAN+rVV10 is typically 20 to 30% too narrow, by our tests."], "caution": "The crystal's structure or ground state is in some doubt; see the notes after the results.", "structure": {"cell": {"a": 8.973, "b": 9.438, "c": 10.09, "alpha": 102.54, "beta": 98.87, "gamma": 104.69}, "sites": [["Ba", "2i", 0.1981, 0.006, 0.1336], ["C", "2i", 0.1773, 0.7171, 0.3359], ["C", "2i", 0.1994, 0.0485, 0.7829], ["C", "2i", 0.219, 0.6231, 0.5398], ["C", "2i", 0.229, 0.118, 0.5672], ["C", "2i", 0.2915, 0.6579, 0.2868], ["C", "2i", 0.3305, -0.0043, 0.7817], ["C", "2i", 0.3686, 0.5796, 0.3619], ["C", "2i", 0.4118, 0.0032, 0.6751], ["O", "2i", 0.0459, 0.2421, 0.107], ["O", "2i", 0.1384, 0.4627, 0.9617], ["O", "2i", 0.0947, 0.7832, 0.2716], ["O", "2i", 0.1173, 0.0497, 0.8735], ["O", "2i", 0.308, 0.7775, 0.0131], ["O", "2i", 0.3884, 0.3853, 0.8734], ["O", "2i", 0.4302, 0.2554, 0.0979], ["O", "2i", 0.4683, 0.0414, 0.3348], ["O", "2i", 0.471, 0.5179, 0.3238], ["N", "2i", 0.1496, 0.7006, 0.464], ["N", "2i", 0.1577, 0.1134, 0.6756], ["N", "2i", 0.3301, 0.5688, 0.488], ["N", "2i", 0.3544, 0.0641, 0.5704], ["H", "2i", 0.0065, 0.7216, 0.8208], ["H", "2i", 0.0519, 0.4013, 0.8834], ["H", "2i", 0.0901, 0.3302, 0.0734], ["H", "2i", 0.0587, 0.1505, 0.6768], ["H", "2i", 0.0569, 0.7327, 0.4956], ["H", "2i", 0.2332, 0.4485, 0.9304], ["H", "2i", 0.2298, 0.6774, 0.9829], ["H", "2i", 0.3195, 0.6722, 0.1896], ["H", "2i", 0.3088, 0.3039, 0.8027], ["H", "2i", 0.3662, 0.9424, 0.8604], ["H", "2i", 0.391, 0.5177, 0.5484], ["H", "2i", 0.4121, 0.3039, 0.0229], ["H", "2i", 0.4078, 0.0625, 0.4857], ["H", "2i", 0.4544, 0.4325, 0.8153], ["H", "2i", 0.3911, 0.7658, -0.0368], ["H", "2i", 0.4566, 0.3367, 0.1837], ["S", "2i", 0.1708, 0.5944, 0.6876], ["S", "2i", 0.1664, 0.194, 0.4405]], "relaxed_in": "r²SCAN+rVV10", "starting_structure": "a measured one from the Crystallography Open Database"}, "values": {"refractive_index_at_long_wavelengths": 1.79, "electronic_permittivity": 3.21, "refractive_index_at_589_nm": 1.84, "refractive_index_at_589_nm_by_polarisation": {"at 50° from b": 1.57, "at 35° from a": 1.95, "at 17° from c": 1.98}, "birefringence_at_long_wavelengths": 0.363, "birefringence_at_589_nm": 0.416, "abbe_number": 20, "onset_of_direct_absorption_at_1_per_μm_eV": 4.0, "onset_above_band_gap_eV": 0.04, "onset_of_direct_absorption_at_10_per_μm_eV": 4.35, "direct_absorption_at_589_nm_per_μm": 0, "efficiency_of_an_ideal_solar_cell_0.5_μm_thick_by_direct_absorption_percent": 0.0}, "ground_state": {"method": "r²SCAN+rVV10", "program": "dft", "energy_above_hull_meV_per_atom": 99, "magnetic_order": "none"}, "notes_on_the_results": {"notes": ["Every transition is moved up by 0.76 eV, which makes the least direct gap 3.99 eV, as in HSE06. The band gap in HSE06 is 3.96 eV, and without phonons nothing is absorbed between the two.", "The transition across r²SCAN+rVV10's least direct gap, at Γ, is forbidden or nearly so: its Kane energy 2|p|²/m is under 0.01 eV. The first transition at that point whose mean Kane energy is 1 eV or more lies 0.67 eV higher.", "Some polarisation reaches 1 per μm at 3.99 eV, and at 4.27 eV all of them do, a spread of 0.27 eV. The first polarisation lies at 41° from a and the last at 52° from b, 89° apart.", "Up to 11 eV, the mean ε₂, smoothed by 0.1 eV, has peaks of 4.4 at 4.6 eV, 2.8 at 5.2 eV, 2.7 at 5.9 eV and 2.0 at 6.9 eV.", "The remaining notes are on the crystal's structure and ground state.", "The crystal's relaxation moved far from the starting structure.", "Its volume ends 6% smaller than in the measured structure from which it began. The calculation leaves out thermal and zero-point expansion."]}, "run_times": {"this_property": ["HSE06 single point with band energies (80 atoms, 8 k-points, bands at 4 k-points): 42 s on 32 vCPUs (AMD EPYC).", "r²SCAN+rVV10 single point with independent-particle optics (80 atoms, 36 k-points, 345 bands, k·p interpolation between the k-points): 87 s on 16 vCPUs (AMD EPYC).", "r²SCAN+rVV10 single point with independent-particle optics (80 atoms, 36 k-points, 1 k-point for the optics, 121 empty bands): 76 s on 16 vCPUs (AMD EPYC).", "Together these used 66 vCPU-minutes."]}}